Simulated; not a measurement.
{"formula": "ZnSnAsP", "space_group": "I2_12_12_1", "property": "surface energy and band edges", "of": {"face": "(0 1 1)", "terminations": ["half a plane of As, with Zn at 0.60 Å beneath it as cut", "half a plane of As, with Zn at 0.60 Å beneath it as cut"]}, "method": {"name": "r²SCAN on a slab, with HSE06 for the band edges that are marked so", "program": "dft", "known_error": "In our tests on ten faces, ionisation energies were on average 0.4 eV off in HSE06 and 0.8 in r²SCAN, and up to 1.1 and 1.7 too low (MgO), and seven faces' affinities 0.3 and 0.4 eV off on average, and up to 0.9 and 1.2; the surface energy is untested."}, "notes": ["The band edges are the crystal's own, and leave out the face's states in the gap, which either side may hold.", "The cut leaves half of one plane on each side, and a face that ends in a whole plane can have very different values.", "The cut breaks 5.4 Zn–P (2.38 Å), 2.7 Sn–As (2.60 Å) and 2.7 Zn–As (2.46 Å) bonds per nm², for the two new faces together.", "The slab's two sides end in the same planes, but their atoms may lie differently, so its energy and stress are their means, and any pair of numbers has one for each.", "The slab is bare and stoichiometric. A learned potential (PET-OMat) chose its cut and starting positions, from which r²SCAN relaxed it, with its middle held. A reconstruction may have been missed.", "The values leave out spin–orbit coupling."], "caution": "Some of these results are doubtful; see the notes after them.", "structure": {"cell": {"a": 5.737, "b": 5.766, "c": 11.557}, "sites": [["Zn", "4c", 0, 0.25, 0.1164], ["Sn", "4c", 0, 0.25, 0.6236], ["As", "4a", 0.779, 0, 0.25], ["P", "4b", 0.25, 0.0169, 0]], "relaxed_in": "r²SCAN", "starting_structure": "a calculated one, made by putting other elements into a structure from the Materials Project or the Crystallography Open Database and relaxing it with the learned potential PET-OMat", "slab": {"atoms": 64, "thickness_A": 20.6, "surface_cell": {"a": 7.07, "b": 10.76, "gamma": 77.1}}}, "values": {"mean_surface_energy_J_per_m2": 0.82, "ionisation_energy_eV": [4.71, 4.7], "electron_affinity_eV": [3.95, 3.94], "ionisation_energy_hse06_eV": [4.86, 4.86], "electron_affinity_hse06_eV": [3.72, 3.72], "empty_surface_states_below_conduction_bottom_eV": 0.4, "mean_tensile_surface_stress_averaged_over_directions_N_per_m": 1.6, "outer_atoms_move_out_from_slab_middle_A": [{"As": -0.18}, {"As": -0.02}]}, "ground_state": {"method": "r²SCAN", "program": "dft", "energy_above_hull_meV_per_atom": 5, "magnetic_order": "none"}, "notes_on_the_results": {"notes": ["Relaxing forms new As–P bonds of 2.38 Å.", "It moves As atoms by up to 1.3 Å, so the values are of a face that has rearranged, and may no longer end as it was cut.", "Another cut of this face gives 0.88 J/m².", "Another cut of this face, which the learned potential puts about as low or lower, wasn't calculated to the end or failed a check.", "The remaining notes are on the crystal's structure and ground state.", "At its size, the gap in r²SCAN is typically 20 to 40% too narrow, by our tests, and can be under half the real one."]}, "run_times": {"this_property": ["The learned potential PET-OMat, first guess at the structure, which DFT may not use (8 atoms): 8 s on 4 vCPUs (Intel Xeon).", "The learned potential PET-OMat, screening and relaxations of candidate slabs, 4 runs (at most 128 atoms): from 44 s (1 face) to 5.2 min (14 faces) on 16 vCPUs, summing to 8.6 min.", "r²SCAN single point, 34 runs: from 14 s (24 atoms, 12 k-points, cell with vacuum) to 8.8 min (112 atoms, 24 k-points, cell with vacuum) on 16 vCPUs (AMD EPYC), summing to 57 min.", "r²SCAN single point, 7 runs: from 19 s (8 atoms, 140 k-points) to 91 s (16 atoms, 84 k-points) on 4 vCPUs (AMD EPYC), summing to 5.0 min.", "r²SCAN relaxation in a fixed cell, 11 runs (cell with vacuum): from 38 s (24 atoms, 16 k-points, 6 steps) to 2.6 min (64 atoms, 12 k-points, 8 steps) on 16 vCPUs (AMD EPYC), summing to 19 min.", "r²SCAN single point with band energies, 4 runs (64 atoms, cell with vacuum): from 1.9 min to 2.4 min (both of those: 12 k-points, bands at 17 k-points) on 16 vCPUs (AMD EPYC), summing to 8.6 min.", "r²SCAN single point with band energies, 2 runs (8 atoms, bands at 1 k-point): 9 s (75 k-points) and 10 s (5×5×5 k-mesh) on 4 vCPUs (AMD EPYC).", "HSE06 single point with band energies (8 atoms, 75 k-points, bands at 1 k-point): 19 s on 16 vCPUs (AMD EPYC).", "HSE06 single point, 4 runs (cell with vacuum): from 11 min (24 atoms, 12 k-points) to 76 min (48 atoms, 6 k-points) on 16 vCPUs (AMD EPYC), summing to 3.2 h.", "HSE06 single point (48 atoms, 6 k-points, cell with vacuum): 31 min on 32 vCPUs (AMD EPYC).", "Together these used 92 vCPU-hours.", "These runs were for 8 cuts of its faces together."]}}